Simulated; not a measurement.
{"formula": "K2PaS3", "space_group": "C2/m", "property": "refractive index and optical absorption", "method": {"name": "r²SCAN+rVV10 by independent particles, moved to HSE06's gap, without excitons, local fields, phonons or spin–orbit coupling", "program": "dft", "known_error": "We have no test on magnets, and in our tests on 54 other crystals with direct gaps over 1.2 eV, it missed the refractive index measured below the gap by 3% on average."}, "notes": ["Spin–orbit coupling, which is left out, splits a partly filled f shell, and may change the gap and this spectrum markedly.", "The onsets share the error of HSE06's gap. We have no test on such magnets, and in our tests on four magnetic dioxides of actinides HSE06 missed the measured gap by 0.3 eV on average.", "Coordinates of k are in the reciprocal axes of the conventional cell.", "The remaining notes are on the crystal's structure and ground state.", "Few compounds of Pa have been made, so a missing competing phase is likelier than usual.", "A partly filled 5f shell has several states in r²SCAN, and a calculation can end in one that is up to 0.1 eV per atom above the lowest, with another gap and another ranking of the magnetic orders.", "r²SCAN puts the filled 5f levels of protactinium too high and the empty ones too low, so the real gap may be much wider than r²SCAN's.", "With spin–orbit coupling a gap in r²SCAN+rVV10 is usually too narrow, so it needn't be nearer the real one than the gap without.", "r²SCAN+rVV10 can choose the wrong magnetic order, or give one to a crystal that really has none."], "caution": "Some of these results are doubtful; see the notes after them.", "structure": {"cell": {"a": 7.303, "b": 12.626, "c": 7.645, "beta": 108.71}, "sites": [["K", "2a", 0, 0, 0], ["K", "2d", 0, 0.5, 0.5], ["K", "4g", 0, 0.3449, 0], ["Pa", "4h", 0, 0.1678, 0.5], ["S", "4i", 0.2012, 0, 0.7082], ["S", "8j", 0.2431, 0.1853, 0.2885]], "relaxed_in": "r²SCAN+rVV10", "starting_structure": "a calculated one from the Alexandria database"}, "values": {"refractive_index_at_long_wavelengths": 2.05, "electronic_permittivity": 4.18, "refractive_index_at_589_nm": 2.13, "refractive_index_at_589_nm_by_polarisation": {"perpendicular to the ab plane": 2.07, "along b": 2.16, "along a": 2.16}, "birefringence_at_long_wavelengths": 0.085, "birefringence_at_589_nm": 0.099, "abbe_number": null, "onset_of_direct_absorption_at_1_per_μm_eV": 2.4, "onset_above_band_gap_eV": 0.02, "onset_of_direct_absorption_at_10_per_μm_eV": 4.86, "direct_absorption_at_589_nm_per_μm": 0, "efficiency_of_an_ideal_solar_cell_0.5_μm_thick_by_direct_absorption_percent": 10.3}, "ground_state": {"method": "r²SCAN+rVV10", "program": "dft", "energy_above_hull_meV_per_atom": 0, "magnetic_order": "antiferromagnetic"}, "notes_on_the_results": {"notes": ["Every transition is moved up by 1.52 eV, which makes the least direct gap 2.38 eV, as in HSE06. That is also its band gap.", "The transition across r²SCAN+rVV10's least direct gap, at the zone-boundary point k = (0, 1, 0), is forbidden or nearly so: its Kane energy 2|p|²/m is under 0.01 eV. The first transition at that point whose mean Kane energy is 1 eV or more lies 2.61 eV higher.", "The polarisations' onsets lie close together: their spread, from where one reaches 1 per μm to where all do, is 0.03 eV.", "Up to 9 eV, the mean ε₂, smoothed by 0.1 eV, has peaks of 0.39 at 3.1 eV, 5.5 at 5.5 eV and 5.3 at 7.1 eV.", "The mean index rises by 0.0198 from 656 to 486 nm, for an Abbe number of 57.1, which doesn't count, since the crystal absorbs at or near those wavelengths.", "Sunlight (AM1.5G) offers 7.7 mA/cm² above the band gap of 2.38 eV, of which a film 500 nm thick on a mirror, with no reflection at its front, absorbs 5.4. With only the radiative loss of a perfect absorber with that gap, a film's efficiency would be 10.3%. That is as uncertain as the absorption near the edge.", "The shift exceeds the gap that it corrects, so the strength of the absorption near the edge is uncertain. Where that absorption is strong, the index is uncertain too, even at long wavelengths. In a magnet one shift for all transitions is crude, and those within an ion's own shell, which colour many such crystals, are missing. With Pa, spin–orbit coupling could lower the edge by anything from almost nothing to about 1.2 eV, and no value from this spectrum is corrected for that. If p, d or f levels of Pa form a band edge, spin–orbit coupling mixes them, which can brighten a weak or forbidden transition, though not one that parity forbids. r²SCAN+rVV10 misplaces the f levels of Pa, so the transitions from or to them are unreliable.", "The remaining notes are on the crystal's structure and ground state.", "The ground state's moments on protactinium are the spins alone, without the orbital moments that spin–orbit coupling brings. The real moments on protactinium, and their order, may be quite different, or they may vanish."]}, "run_times": {"this_property": ["HSE06 single point with band energies, 2 runs (12 atoms, 3×3×3 k-mesh, bands at 6 k-points, spin-polarised): 4.8 to 5.7 min each on 16 vCPUs (Intel Xeon).", "PBEsol+U single point, 3 runs (12 atoms, 8 k-points, spin-polarised): 23 s to 2.2 min each on 4 vCPUs (Intel Xeon), summing to 3.5 min.", "PBEsol+U search for the lowest filling of the orbitals (12 atoms, 8 k-points, spin-polarised, light settings): 4.5 min on 4 vCPUs (Intel Xeon).", "r²SCAN+rVV10 single point with independent-particle optics, 2 runs (12 atoms, 5×5×5 k-mesh, spin-polarised): 89 s (1 k-point for the optics, 43 empty bands) and 12 min (84 empty bands, k·p interpolation between the k-points) on 16 vCPUs (Intel Xeon).", "Together these used 7.0 vCPU-hours."]}}